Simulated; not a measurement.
{"formula": "TiV(PO4)3", "space_group": "R3c", "property": "dielectric response", "method": {"name": "r²SCAN perturbation theory, at 0 K", "program": "dft"}, "notes": ["The indices and the reflectance, at normal incidence, hold well below the gap and above the vibrations, and the polarisability is by Clausius and Mossotti's relation. A single permittivity is a mean over directions, and the single index and the reflectance follow from the mean electronic permittivity. The principal indices are listed lowest first, and the birefringence is their spread.", "Tensors have x along a and y in the plane of a and b, and a Born tensor is that of the atom at its site's listed position, with a row for each direction of the field. An element's sites are numbered in the structure's order.", "The listed frequencies are harmonic, at Γ and transverse, with each degenerate set given once, and a negative one is imaginary. Stability away from Γ wasn't calculated.", "The remaining notes are on the crystal's structure and ground state.", "The gap in r²SCAN is typically 20 to 30% too narrow, by our tests."], "caution": "Some of these results are doubtful; see the notes after them.", "values": {"static_permittivity": null, "electronic_permittivity": 4.6, "ionic_permittivity": null, "refractive_index": 2.14, "principal_refractive_indices": [2.07, 2.18, 2.18], "birefringence": 0.11, "reflectance_below_the_gap": 0.132, "electronic_polarisability_Å3_per_formula_unit": 29.0, "static_permittivity_tensor": null, "electronic_permittivity_tensor": [[4.75, 0, 0], [0, 4.75, 0], [0, 0, 4.29]], "born_charges_e": [{"site": "Ti", "mean": 6.56, "tensor": [[6.77, 0.74, 0], [-0.74, 6.77, 0], [0, 0, 6.14]]}, {"site": "V", "mean": 7.57, "tensor": [[7.62, -0.15, 0], [0.15, 7.62, 0], [0, 0, 7.49]]}, {"site": "P", "mean": 5.41, "tensor": [[4.96, 0.18, -0.31], [0.13, 6.28, 1.15], [-1.21, 1.54, 4.99]]}, {"site": "O1", "mean": -2.34, "tensor": [[-1.88, 0.99, 0.87], [0.76, -2.43, -1.31], [0.48, -1.23, -2.69]]}, {"site": "O2", "mean": -2.7, "tensor": [[-1.44, 1.17, 0.62], [1.25, -4.63, -1.79], [0.8, -1.99, -2.03]]}, {"site": "O3", "mean": -2.58, "tensor": [[-1.87, -1.31, -0.68], [-1.12, -4.07, -1.12], [-0.9, -1.5, -1.8]]}, {"site": "O4", "mean": -2.51, "tensor": [[-1.44, -0.75, -0.78], [-1.03, -3.07, -2.18], [-0.78, -1.79, -3.01]]}], "infrared_active_frequencies_cm-1": [-16, 113, 125, 136, 163, 165, 178, 183, 198, 204, 222, 242, 257, 282, 282, 291, 308, 309, 310, 329, 345, 367, 376, 411, 414, 433, 438, 451, 529, 542, 556, 576, 590, 598, 618, 624, 651, 868, 873, 912, 982, 1002, 1053, 1058, 1063, 1094, 1097, 1107, 1227], "permittivity_that_each_adds": null, "other_optical_frequencies_cm-1": [-17, 167, 189, 219, 273, 305, 337, 381, 444, 498, 547, 570, 658, 987, 1093, 1163, 1277], "highest_polar_longitudinal_frequency_cm-1": 1266}, "structure": {"cell": {"a": 8.473, "c": 21.513}, "sites": [["Ti", "6a", 0, 0, 0.0005], ["V", "6a", 0, 0, 0.2225], ["P", "18b", 0.0567, 0.3834, 0.2784], ["O", "18b", 0.0215, 0.1936, 0.5539], ["O", "18b", 0.0417, 0.1936, 0.2698], ["O", "18b", 0.1538, 0.4681, 0.6194], ["O", "18b", 0.1751, 0.4681, 0.3362]], "relaxed_in": "r²SCAN", "starting_structure": "a calculated one from the Materials Project"}, "ground_state": {"method": "r²SCAN", "program": "dft", "energy_above_hull_meV_per_atom": 34, "magnetic_order": "none"}, "notes_on_the_results": {"notes": ["The static permittivity is too unsure to count as a result. A polar vibration, at 16i cm⁻¹, is too near zero to tell whether the crystal would distort, since for such a vibration a real frequency under 31 cm⁻¹ can't be told from an imaginary one. From the electrons and the real vibrations alone, the static permittivity would be 21.1 in the plane of a and b and 18.2 along c, with a mean of 20.2.", "The lowest optical vibration's kinetic energy is 98% O, and the highest one's 67% O and 33% P.", "By site, the lowest vibration's kinetic energy is 36% O3, 25% O2, 22% O1 and 15% O4."], "on_the_method": {"known_error": "In our tests against measurements, in r²SCAN, electronic permittivities under 5, in transition metals' compounds, were typically 10% off (4 crystals)."}}, "run_times": {"this_property": ["r²SCAN DFPT Γ-point phonons, permittivity and Born charges with their ground state (34 atoms, 50 k-points, further k-points of its own for the field's response): 3.8 min on 16 vCPUs (Intel Xeon).", "r²SCAN DFPT Γ-point phonons with their ground state (34 atoms, 5×5×5 k-mesh): 7.6 min on 16 vCPUs (Intel Xeon).", "Together these used 3.0 vCPU-hours."]}}